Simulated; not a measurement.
{"step": "Ti(CH3)Cl3* → TiCl3* + CH3*", "covered_by": "C2H5*, 8 in the cell, or 5.7 a nm²", "face": "Al₃Ti(110)", "about": "Part of a network of reactions for the thermal atomic layer deposition of Al3Ti on itself. The slab was cut from the crystal at rev-vdW-DF2's lattice (a = 3.833, c = 8.610 Å), and is 8.1 Å thick, with its lowest 57% of atoms held and Al outermost. In rev-vdW-DF2 it had the lowest surface energy of 23 endings of 9 low-index faces that aren't polar, each in its smallest cell, at chemical potentials midway between those of the film's equilibria with its two neighbouring solids. In rev-vdW-DF2's tests of this slab with Cl, CO and an adatom, a finer k-mesh than the energies' moved an energy of adsorption by up to 0.03 eV (1.9%), a wider cell (where the site was the same) by 0.007 eV (0.5%), and more held layers by 0.07 eV (4.5%), where the percentages are of those energies' mean size.", "method": "Plane-wave PAW DFT in our DFT code. rev-vdW-DF2 made the structures and vibrations, from starts that learned potentials proposed, and r²SCAN+rVV10, optB88-vdW and RPBE are single points on those structures. optB88-vdW is close kin to rev-vdW-DF2, so their agreement shows little. RPBE has no dispersion, so it binds large fragments too weakly, to the slab and to each other. A star marks what is adsorbed. Energies are electronic, with no zero-point energy unless they say so. PET-MAD ran with D3 dispersion. The slab is Al66Ti18, with its lowest 48 atoms held, in a cell of 1.40 nm² by 27.5 Å, with a dipole correction. Its k-mesh is 2×2 shifted for structures and 3×3 shifted for energies, which are extrapolated from a Gaussian smearing of 0.2 eV. Each energy had a search for lower electronic states. rev-vdW-DF2's also tested for a magnet, and the other methods have spin only where it found one. In a bond or a structure the slab's atoms are marked (s) and the layer's (l), and z is from the slab's highest atom under the layer alone. Atoms count as bonded within 1.22 times the sum of their covalent radii plus 0.1 Å, and hollows of different stacking aren't told apart. Wavenumbers are with the slab held still, so by the reduced mass the stretch of a bond to one of its atoms is too low, by up to about half where that atom is much the lighter. The layer is held still too, so the stretch of a heavy atom's bond to one of its light atoms can be several times too low. The layer's copies are spectators, and whatever the equation names is added to them. Every structure has that same count, which stay whole on the slab but are arranged anew, and its energy is taken against the layer alone, as its own search arranged it, which needn't be the lowest way. What is added can squeeze the spectators into the rest of a small cell, which can cost more than on a wide face at this coverage. Only a metal atom that is added, bare or in a complex, may bond to spectators, and not if one of its ligands is their like. Any other bond to one counts as another species, and so as another step. Whether such a layer would form, or last at a process's temperature, isn't tested here. Each reactant and product is at its lowest found, in a cell of its own with the whole layer. But Ti(CH3)Cl3* was sought by landing the free molecule, so a lower form may lie behind a barrier. A path may pass through such a form, and the values still count from the given one.", "the_layer_alone_in_rev-vdW-DF2": {"copies_by_their_bonds": {"C to 1 Al": 8}}, "search": "The learned potential PET-MAD began 18 scans and 40 guesses with the bonds half made, tried tops in 128 further arrangements of the spectators, and refined the lowest. A further search put DFT's top on the clean face among the spectators. DFT tried only the lowest few paths, and a lower one may exist. Moves between sites, of the spectators too, are taken to be faster than the step.", "known_errors": ["Against 15 barriers of small molecules on Ru, Rh, Ir and NiAl, derived from measurements (three are those of functionals that match molecular beams, one of them RPBE), the mean absolute error was 0.41 eV (46% of the mean size) in rev-vdW-DF2, 0.50 (55%) in r²SCAN+rVV10, 0.35 (39%) in optB88-vdW and 0.16 (18%) in RPBE. On average rev-vdW-DF2 put the 7 from the gas 0.56 eV (77%) too low, the 5 splittings on the surface 0.29 eV (31%) too low and the 3 recombinations 0.28 eV (22%) too high. In rev-vdW-DF2, 29 differences between them of over 0.2 eV (0.87 on average) were 58% off, and 86% had the right sign. So rev-vdW-DF2 missed our pass mark (0.2 eV and 25%, with differences under 50% off and 85% right in sign). RPBE met it. Trends between faces are barely tested. No measured case had a halogen, a precursor or a large ligand, or was on Mo or a silicide.", "In all 26 whole reactions that were checked against tabulated enthalpies (of metal halides, carbonyls and RuO₄), all four methods put the way from the gaseous precursor to the film too far uphill, by a mean 1.6 to 1.9 eV a molecule (47% to 57% of the mean size). Their spread doesn't show this error, and how it's shared among the steps is unknown.", "That check is of clean faces. Among spectators only two values were checked, water's binding among O on Ru and CO's barrier to burning among O on Rh (with 0.44 of a layer, against the measured 0.5), and the mean absolute error was 0.18 eV (20% of the mean size) in rev-vdW-DF2, 0.33 (37%) in r²SCAN+rVV10, 0.18 (21%) in optB88-vdW and 0.27 (30%) in RPBE. These are too few for a pass.", "A lower arrangement may exist. A fragment that is no step's reactant has seldom had such a start.", "Of 161 random states and tops on covered faces, a search twice as long from another seed found one lower by over 0.1 eV for 29 (18%), by 1.12 eV at most, and only a higher one for 25. It found one for 1 of the 2 that had none.", "In 14 random cases with no spin in the narrower cells, VASP's r²SCAN+rVV10 gave the saddles' heights over their two ends within 0.008 eV of this program's on average (1.0% of their mean size), and 0.04 eV at worst."], "outcome": "On the lowest proposed path DFT couldn't converge this step's saddle, so the barrier is only an estimate, which may be too high or too low. The top is no stationary point: DFT relaxed it with its reacting coordinates held where PET-MAD's path was highest, and with springs on any other bond within the adsorbate that was about to part. Its distances from the slab were held too, as a first relaxation slid away from that point or was otherwise unsound. ", "top_above_the_reactants_eV": {"clean": {"rev-vdW-DF2": 0.63, "r²SCAN+rVV10": 0.59, "optB88-vdW": 0.64, "RPBE": 0.53}}, "top_above_the_free_molecule_eV": {"clean": {"rev-vdW-DF2": -1.61, "r²SCAN+rVV10": -1.74, "optB88-vdW": -1.61, "RPBE": -0.39}}, "in_rev-vdW-DF2": {"apart": {"Ti(CH3)Cl3*": "it lies clear of the slab"}, "at_the_top": {"bonds_to_the_slab_Å": {"C2–Al(s)": [2.1]}, "own_bonds_Å": {"C2–H3": 1.12, "C2–H4": 1.1, "C2–H5": 1.1, "Ti1–Cl6": 2.2, "Ti1–Cl7": 2.19, "Ti1–Cl8": 2.2}, "bader_charge_e": "not given, as its basins were doubtful", "work_function_eV": {"the_layer_alone": 4.45, "with_it": 4.7}, "moment_of_the_cell_μB": 0.96, "wavenumbers_cm-1": "61i 5 26 50 56 72 79 102 114 122 174 198 348 377 457 477 600 622 1112 1357 1366 2779 2945 3002", "to_the_nearest_spectators_Å": ["Cl8–H(l) 2.57", "Cl8–H(l) 2.67", "Cl7–H(l) 2.79"], "structure_Å": "Ti1 0.00 0.00 4.60; C2 0.40 -1.01 1.69; H3 -0.12 -0.13 2.13; H4 1.48 -0.79 1.79; H5 0.19 -1.93 2.26; Cl6 -1.02 -1.86 5.17; Cl7 -0.90 1.93 5.15; Cl8 2.20 -0.01 4.79; Al(s) -0.66 -1.07 -0.13; H(l) 3.14 -2.05 3.55; H(l) 2.97 2.42 3.99; H(l) -1.99 4.02 3.66"}}, "notes": ["Ti(CH3)Cl3* is bound differently on the clean face (Ti to 4 Al and 1 Ti; C to 1 Al; Cl to 1 Al (×3)), so the two faces' values are of unlike states.", "In RPBE the reactant lies above the free molecule at this structure, so barriers and rates from that state mean little there."], "doubts": ["Some of these results are doubtful; see the notes after them."], "notes_on_the_results": {"doubts": ["In rev-vdW-DF2 1 of 6 starts of Ti(CH3)Cl3* didn't stay as they were. The lowest of those moved an atom of the surface by 1.9 Å, 0.54 eV above the given state.", "The top had the program's warning on its electronic state: unconfirmed state.", "The clean face's top had the program's warning on its electronic state: unconfirmed state."]}, "run_times": ["a search for a fragment's layers with the learned potential PET-MAD (182 atoms): 11,547 s on 16 vCPUs (AMD EPYC).", "anneals by molecular dynamics, and relaxations with a learned potential, and not DFT (140 atoms): 46 s on one shared H100.", "relaxations with a learned potential, and not DFT (140 atoms): 2 s on one shared H100.", "rev-vdW-DF2 relaxation of a slab in our DFT code, 5 runs (140 atoms): 235 to 544 s each on 16 vCPUs (AMD EPYC, Intel Xeon).", "rev-vdW-DF2 single point on a slab in our DFT code, with a search for lower electronic states, 2 runs (140 atoms): 67 to 373 s each on 16 vCPUs (AMD EPYC, Intel Xeon).", "a search for a fragment's poses with the learned potential PET-MAD (92 atoms): 869 s on 16 vCPUs (Intel Xeon).", "a search for a step's saddles with the learned potential PET-MAD, 3 runs (92 to 148 atoms): 3,615 to 6,791 s each on 16 vCPUs (AMD EPYC, Intel Xeon).", "a search for a fragment's poses among spectators with the learned potential PET-MAD (148 atoms): 1,067 s on 16 vCPUs (AMD EPYC).", "rev-vdW-DF2 search for a saddle and its ends in our DFT code, with the learned potential PET-MAD choosing the steps, 2 runs (148 atoms): 3,693 to 10,882 s each on 16 vCPUs (Intel Xeon).", "r²SCAN+rVV10 single point on a slab in our DFT code, with a search for lower electronic states (140 atoms): 200 s on 16 vCPUs (Intel Xeon).", "optB88-vdW single point on a slab in our DFT code, with a search for lower electronic states (140 atoms): 72 s on 16 vCPUs (AMD EPYC).", "RPBE single point on a slab in our DFT code, with a search for lower electronic states (140 atoms): 52 s on 16 vCPUs (AMD EPYC).", "rev-vdW-DF2 relaxation of a held top in our DFT code, with the learned potential PET-MAD choosing the steps (148 atoms): 528 s on 16 vCPUs (Intel Xeon).", "rev-vdW-DF2 single point on a slab in our DFT code, with a search for lower electronic states (148 atoms): 364 s on 32 vCPUs (Intel Xeon).", "r²SCAN+rVV10 single point on a slab in our DFT code, with a search for lower electronic states (148 atoms): 1,718 s on 32 vCPUs (Intel Xeon).", "optB88-vdW single point on a slab in our DFT code, with a search for lower electronic states (148 atoms): 274 s on 32 vCPUs (Intel Xeon).", "RPBE single point on a slab in our DFT code, with a search for lower electronic states (148 atoms): 179 s on 32 vCPUs (AMD EPYC).", "rev-vdW-DF2 force constants of an adsorbate by finite differences in our DFT code, 2 runs (148 atoms): 844 to 1,083 s each on 16 vCPUs (Intel Xeon)."]}